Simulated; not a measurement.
{"formula": "K3Ba2OsO6", "space_group": "C2/m", "property": "relaxed structure and formation energy", "method": {"name": "r²SCAN", "program": "dft", "known_error": "On oxides and halides in our tests, it missed measured formation enthalpies by 0.07 eV per atom and volumes by 1% on average. Its competing phases and elements may have used any of our builds. Put on one zero, their energies agreed within 0.13 meV per atom in nine of ten, but about one magnetic run in fifty ended in another state."}, "notes": ["A learned potential took the relaxation's first steps, and DFT finished it. No distortion of lower symmetry was looked for, except any that an order of spins or orbitals brings, so the crystal may be unstable against one.", "The values with spin–orbit coupling rest on a further run, with no atom moved and the spins started along c. All the others leave it out.", "The hull is built from a list of measured and predicted phases of these elements, in the same method. Most of those were relaxed by a learned potential and then loosely by DFT, which in a few left the potential's cell as it was.", "In our tests the cohesive energies of 22 transition metals missed by 0.4 eV per atom on average, and a compound carries its elements' errors in proportion.", "A label such as K1 counts that element's sites, in the structure's order.", "The formation energy is relative to bcc K, bcc Ba, hcp Os and O₂ molecules.", "Our list of phases has no other structure of this formula, so none was compared.", "Its gap is called direct or indirect in the zone of the magnetic cell, which is twice as large as the crystal's primitive cell and folds its bands.", "With spin–orbit coupling a gap in r²SCAN is usually too narrow, so it needn't be nearer the real one than the gap without.", "The magnetic orders were compared without spin–orbit coupling, which is strong on Os, and can change which is lowest.", "r²SCAN can choose the wrong magnetic order, or give one to a crystal that really has none."], "caution": "Some of these results are doubtful; see the notes after them.", "structure": {"cell": {"a": 6.334, "b": 11.05, "c": 6.442, "beta": 109.21}, "sites": [["K", "2a", 0, 0, 0], ["K", "4g", 0, 0.3465, 0], ["Ba", "4h", 0, 0.1679, 0.5], ["Os", "2d", 0, 0.5, 0.5], ["O", "4i", 0.2988, 0, 0.6863], ["O", "8j", 0.1935, 0.3704, 0.6926]], "relaxed_in": "r²SCAN", "before_relaxation": {"source": "a calculated one from the Alexandria database", "space_group": "C2/m", "cell": {"a": 6.412, "b": 11.201, "c": 6.548, "beta": 108.92}, "sites": [["K", "2a", 0, 0, 0], ["K", "4g", 0, 0.3493, 0], ["Ba", "4h", 0, 0.168, 0.5], ["Os", "2d", 0, 0.5, 0.5], ["O", "4i", 0.2977, 0, 0.6859], ["O", "8j", 0.193, 0.3706, 0.6919]]}}, "values": {"formation_energy_eV_per_atom": -1.921, "energy_above_hull_meV_per_atom": 35, "cohesive_energy_eV_per_atom": 4.57, "band_gap_eV": 1.56, "gap_is_direct": false, "least_direct_gap_eV": 1.58, "density_g_per_cm3": 5.29, "volume_Å3_per_atom": 17.74, "magnetic_order": "antiferromagnetic", "kind_of_order_is_decided_in_this_method": true, "net_moment_μB_per_formula_unit": 0.0, "formation_energy_with_spin_orbit_eV_per_atom": -1.923, "band_gap_with_spin_orbit_eV": 1.38, "dimensions_of_bonding": 3, "is_polar": false, "nearest_neighbours_Å": {"Os–O": 2.02, "K–O": 2.62, "Ba–O": 2.64}, "neighbours": {"K1": "6 O (4 at 2.69 and 2 at 3.19 Å)", "K2": "6 O (2 at 2.62, 2 at 2.66 and 2 at 3.30 Å)", "Ba": "6 O (2 at 2.64 and 4 at 2.66 Å)", "Os": "6 O at 2.02 Å [OsO₆ octahedron]", "O1": "1 Os at 2.02 Å, 3 K (2 at 2.62 and 1 at 3.19 Å) and 2 Ba at 2.64 Å", "O2": "1 Os at 2.02 Å, 2 Ba at 2.66 Å and 3 K (1 at 2.66, 1 at 2.69 and 1 at 3.30 Å)"}, "shortest_distances_of_other_pairs_Å": {"K–K": 3.39, "K–Os": 3.64, "Ba–Ba": 3.65, "Ba–Os": 3.67, "K–Ba": 3.7}, "lowest_mixture_of_other_formulas": [{"formula": "K4OsO5", "space_group": "P-1", "share_of_atoms": 0.312, "formation_energy_eV_per_atom": -1.57, "structure_is_by_analogy": true}, {"formula": "K4OsO4", "space_group": "I4/m", "share_of_atoms": 0.281, "formation_energy_eV_per_atom": -1.473, "structure_is_by_analogy": true}, {"formula": "BaO", "space_group": "Fm-3m", "share_of_atoms": 0.229, "formation_energy_eV_per_atom": -2.759, "structure_is_from": "the Materials Project"}, {"formula": "Ba5Os2O10", "space_group": "Cc", "share_of_atoms": 0.177, "formation_energy_eV_per_atom": -2.366, "structure_is_by_analogy": true}], "energy_above_that_mixture_meV_per_atom": 35}, "notes_on_the_results": {"notes": ["Through its 6 O, Ba shares edges with 3 Ba and 3 Os. Through its 6 O, Os shares edges with 6 Ba. That count leaves out K.", "Without a U, the gap in r²SCAN of a compound with moments on an open d shell can be several times too narrow."]}, "run_times": {"relaxation_and_ground_state": ["The learned potential PET-MAD, first guess at the structure, which DFT may not use (12 atoms): 15 s on 4 vCPUs (AMD EPYC).", "r²SCAN single point, 11 runs: from 6 s (12 atoms, 3×3×3 k-mesh, light settings) to 42 s (24 atoms, 15 k-points, spin-polarised, light settings) on 4 vCPUs (Intel Xeon), summing to 3.3 min.", "r²SCAN single point, 4 runs (spin-polarised): from 6 s (24 atoms, 18 k-points, light settings) to 21 s (24 atoms, 96 k-points) on 16 vCPUs (Intel Xeon), summing to 51 s.", "r²SCAN relaxation (12 atoms, 45 k-points, spin-polarised, 5 steps): 12 s on 16 vCPUs (Intel Xeon).", "r²SCAN single point with band energies, 3 runs (24 atoms, spin-polarised): from 9 s (18 k-points, bands at 11 k-points) to 43 s (96 k-points, bands at 80 k-points) on 16 vCPUs, summing to 63 s.", "r²SCAN+SOC single point with band energies, 2 runs (24 atoms, 18 k-points): 31 s (bands at 11 k-points) and 43 s (with a search for the band edges over many further k-points) on 16 vCPUs (Intel Xeon).", "Together these used 67 vCPU-minutes."]}}